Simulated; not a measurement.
{"formula": "ZnSiP2", "space_group": "I-42d", "property": "the elastic constants, and the bulk, shear and Young's moduli", "method": {"name": "small strains, starting from the crystal as relaxed in OFR2", "program": "VASP 6.6.1", "run_in": "OFR2", "as_run": ["VASP strained the relaxed crystal, in OFR2."], "in_general": "The cell is strained slightly along each independent direction, its atoms are relaxed, and the elastic constants are read from the stresses, in the ground state's own method and magnetic order. The moduli are Hill's means for a dense polycrystal at 0 K. They say how a perfect crystal gives at first, and nothing of when it yields or breaks. Our DFT code, VASP or ABINIT gives the forces and stresses, and our own scripts fit the constants to them. Outside our DFT code they also relax the atoms, and they correct VASP's stress for its cutoff."}, "notes": ["VASP strained the relaxed crystal, in OFR2."], "values": {"bulk_modulus_in_GPa": 93, "shear_modulus_in_GPa": 57, "Young's_modulus_in_GPa": 142}, "structure": {"cell": {"a": 5.357, "c": 10.446}, "sites": [["Zn", "4a", 0, 0, 0], ["Si", "4b", 0, 0, 0.5], ["P", "8d", 0.265, 0.25, 0.125]], "relaxed_in": "OFR2", "starting_structure": "a calculated one from the Open Quantum Materials Database"}, "notes_on_the_results": {"notes": ["Elastic constants in GPa (atoms relaxed under strains of about 1%, x along a and y in the plane of a and b): C₁₁ = 145, C₁₂ = 63.0, C₁₃ = 68.1, C₃₃ = 144, C₄₄ = 73.8, C₆₆ = 71.9.", "A polycrystal, by Hill's mean: bulk modulus 92.5 GPa, shear modulus 56.9 GPa, Young's modulus 142 GPa, Poisson's ratio 0.24."]}, "run_times": {"this_calculation": ["The learned potential PET-OMat, finite-difference Hessian to precondition DFT's relaxation, 4 runs (8 atoms): 13 to 14 s each on 4 vCPUs (AMD EPYC), summing to 53 s.", "VASP, OFR2 relaxation in a fixed cell for the elastic constants, 4 runs (8 atoms, 147 k-points, 3 steps): 2.6 to 3.8 min each on 16 vCPUs (AMD EPYC), summing to 12 min.", "Together these used 3.2 vCPU-hours."]}}